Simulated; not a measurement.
{"formula": "KBeCmF6", "space_group": "P2_1/m", "property": "band gap", "method": {"name": "HSE06, without phonons or spin–orbit coupling, but for the values that name the coupling", "program": "dft", "known_error": "We have no test on such magnets, and in our tests on four magnetic dioxides of actinides HSE06 missed the measured gap by 0.3 eV on average."}, "notes": ["That is with the moments along c, and is only an estimate, since a magnet's band edges may be other states in the two methods.", "Coordinates of k are in the reciprocal axes of the conventional cell.", "The remaining notes are on the crystal's structure and ground state.", "Nearly all the compounds of Cm from which the hull is built are copies of like elements' compounds, so a missing competing phase is likelier than usual.", "r²SCAN can choose the wrong magnetic order, or give one to a crystal that really has none."], "structure": {"cell": {"a": 6.306, "b": 6.06, "c": 7.122, "beta": 112.41}, "sites": [["K", "2e", 0.0697, 0.25, 0.2093], ["Be", "2e", 0.7609, 0.25, 0.5275], ["Cm", "2e", 0.3838, 0.25, 0.818], ["F", "2e", 0.535, 0.25, 0.5616], ["F", "2e", 0.9707, 0.25, 0.733], ["F", "4f", 0.2253, 0.5458, 0.5983], ["F", "4f", 0.3093, 0.5026, 0.0383]], "relaxed_in": "r²SCAN", "starting_structure": "a guess, made by putting other elements into another crystal's structure, with its cell estimated from like compounds, by learned potentials and a fit to DFT's volumes"}, "values": {"band_gap_eV": 7.52, "gap_type": "direct", "valence_top_at": "Γ", "conduction_bottom_at": "Γ", "least_direct_gap_eV": 7.52, "band_gap_with_spin_orbit_eV": 6.54}, "ground_state": {"method": "r²SCAN", "program": "dft", "energy_above_hull_meV_per_atom": 1, "band_gap_eV": 4.97, "band_gap_with_spin_orbit_eV": 3.98, "magnetic_order": "antiferromagnetic"}, "notes_on_the_results": {"notes": ["The valence bands are as high at the zone-boundary point k = (0, 0, 0.5), to within 0.01 eV.", "The gap with spin–orbit coupling is HSE06's, less the 0.98 eV that the coupling takes from the gap in r²SCAN on this structure."]}, "run_times": {"this_property": ["HSE06 single point with band energies (18 atoms, 3×3×3 k-mesh, bands at 8 k-points, spin-polarised): 4.8 min on 16 vCPUs (Intel Xeon)."]}}